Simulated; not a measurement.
{"formula": "Rb2NaAlSb2", "space_group": "Ibam", "property": "effective masses", "method": {"name": "r²SCAN+rVV10 without spin–orbit coupling or phonons, as the bare bands' conductivity masses, averaged over each edge's carriers at 300 K", "program": "The DFT code and BoltzTraP2 26.3.1", "known_error": "In our tests against HSE06 with spin–orbit coupling, r²SCAN's mean masses were 8% off for the electrons of 12 semiconductors and 13% off for the holes of nine, which were mostly too light."}, "notes": ["A carrier's mass is the harmonic mean over directions.", "The distance to the next band is the least at one k-point, among the states within 0.1 eV of the edge.", "Spin–orbit coupling on its heavy atoms can change the masses markedly.", "Coordinates of k are in the reciprocal axes of the conventional cell.", "The remaining notes are on the crystal's structure and ground state.", "The gap in r²SCAN+rVV10 is typically 20 to 30% too narrow, by our tests."], "values": {"electron_mass_mₑ": 0.62, "electron_masses_by_direction_mₑ": {"along c": 0.42, "along b": 0.79, "along a": 0.83}, "electron_density_of_states_mass_mₑ": 0.97, "effective_density_of_conduction_states_at_300_K_per_cm3": 2.4e+19, "conduction_bottom_at": "near k = (0, 1, 0.33)", "distance_to_the_next_conduction_band_eV": 0.9, "hole_mass_mₑ": 1.7, "hole_masses_by_direction_mₑ": {"along c": 0.88, "along a": 1.9, "along b": 15}, "hole_density_of_states_mass_mₑ": 3.6, "effective_density_of_valence_states_at_300_K_per_cm3": 1.7e+20, "valence_top_at": "near k = (0.33, 0, 0)", "distance_to_the_next_valence_band_eV": 0.06}, "structure": {"cell": {"a": 7.178, "b": 16.209, "c": 7.017}, "sites": [["Rb", "8j", 0.2306, 0.1714, 0], ["Na", "4a", 0, 0, 0.25], ["Al", "4b", 0.5, 0, 0.25], ["Sb", "8j", 0.2057, 0.4062, 0]], "relaxed_in": "r²SCAN+rVV10", "starting_structure": "a calculated one, made by putting other elements into a structure from the Materials Project or the Crystallography Open Database and relaxing it with the learned potential PET-OMat"}, "ground_state": {"method": "r²SCAN+rVV10", "program": "dft", "energy_above_hull_meV_per_atom": 0, "magnetic_order": "none"}, "run_times": {"this_property": ["r²SCAN+rVV10 single point with band energies, 6 runs (12 atoms, 32 k-points): from 10 s (bands at 320 k-points) to 15 s (bands at 181 k-points) on 16 vCPUs, summing to 75 s.", "r²SCAN+rVV10 single point with band energies (12 atoms, 32 k-points, bands at 2 k-points): 15 s on 4 vCPUs (Intel Xeon).", "BoltzTraP2, band interpolation and Boltzmann transport (12 atoms, 6 bands, 677 irreducible k-points): 14 s on 4 vCPUs (Intel Xeon).", "Together these used 22 vCPU-minutes."]}}